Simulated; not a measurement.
{"formula": "Fe3Co4Ir", "space_group": "P4/mmm", "property": "plasma frequency and Fermi velocity", "method": {"name": "r²SCAN", "program": "The DFT code and BoltzTraP2 26.3.1", "known_error": "In our tests on 28 metals, its plasma frequencies missed the measured ones by 13% in the median and were mostly too high, most of all in the magnets Fe and FeSn, at 1.7 and 2.6 times the measured."}, "notes": ["BoltzTraP2 interpolated the bands from 205 irreducible k-points. The sums over the Fermi surface are at 300 K, without spin–orbit coupling. The plasma frequency is Drude's, unscreened. All electrons are taken to have one mean free path λ, which isn't calculated. Correlations that make electrons heavier are left out.", "These are the figures of the magnetic order that is given, and can change much with that order.", "The remaining notes are on the crystal's structure and ground state.", "r²SCAN puts the magnetic metals Cr, Fe and Co too low in energy beside many of their compounds, so one that has been made can seem unstable, most of all where that element is among its competing phases.", "The magnetic orders were compared without spin–orbit coupling, which is strong on Ir, and can change which is lowest.", "r²SCAN can give a metal moments that are too large, or that the real one lacks, and can choose the wrong order."], "structure": {"cell": {"a": 4.011, "c": 5.885}, "sites": [["Fe", "1a", 0, 0, 0], ["Fe", "1b", 0, 0, 0.5], ["Fe", "1c", 0.5, 0.5, 0], ["Co", "4i", 0, 0.5, 0.2388], ["Ir", "1d", 0.5, 0.5, 0.5]], "relaxed_in": "r²SCAN", "starting_structure": "a calculated one from the Alexandria database"}, "values": {"plasma_frequency_eV": 5.87, "rms_fermi_velocity_1e5_m_per_s": 4.76, "resistivity_times_mean_free_path_1e-16_ohm_m2": 8.87, "lowest_plasma_frequency_eV": 5.8, "highest_plasma_frequency_eV": 6.01, "resistivity_times_mean_free_path_along_best_axis_1e-16_ohm_m2": 8.59, "resistivity_times_mean_free_path_along_worst_axis_1e-16_ohm_m2": 9.48, "spin_polarisation_of_current_percent": 57}, "ground_state": {"method": "r²SCAN", "program": "dft", "energy_above_hull_meV_per_atom": 26, "magnetic_order": "ferromagnetic"}, "notes_on_the_results": {"notes": ["The plasma frequency is 5.80 eV in the ab plane and 6.01 along c, with a root mean square of 5.87.", "The resistivity times λ is 8.59 × 10⁻¹⁶ Ω m² in the ab plane and 9.48 along c, with a harmonic mean of 8.87.", "The mean plasma frequency is 5.20 eV for the majority spin and 2.72 eV for the minority spin, which add in squares. In these sums the two spins have 0.13 and 0.56 states per eV and atom, with root-mean-square velocities of 9.76 and 2.45 × 10⁵ m/s. With one relaxation time, the current's spin polarisation is 57%, in favour of the majority spin."]}, "run_times": {"this_property": ["r²SCAN single point with band energies, 3 runs (8 atoms, 864 k-points, spin-polarised): from 13 s (bands at 90 k-points) to 24 s (bands at 320 k-points) on 16 vCPUs (AMD EPYC), summing to 51 s.", "BoltzTraP2, band interpolation and Boltzmann transport, 2 runs (8 atoms, 12 bands): 27 s (90 irreducible k-points) and 28 s (205 irreducible k-points) on 4 vCPUs (Intel Xeon).", "Together these used 17 vCPU-minutes."]}}